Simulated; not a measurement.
{"formula": "Ba3Mg7Ge4", "space_group": "C2/m", "property": "plasma frequency and Fermi velocity", "method": {"name": "r²SCAN", "program": "The DFT code and BoltzTraP2 26.3.1", "known_error": "In our tests on 28 metals, its plasma frequencies missed the measured ones by 13% in the median and were mostly too high, most of all in the magnets Fe and FeSn, at 1.7 and 2.6 times the measured."}, "notes": ["BoltzTraP2 interpolated the bands from 157 irreducible k-points. The sums over the Fermi surface are at 300 K, without spin–orbit coupling. The plasma frequency is Drude's, unscreened. All electrons are taken to have one mean free path λ, which isn't calculated. Correlations that make electrons heavier are left out."], "values": {"plasma_frequency_eV": 1.91, "rms_fermi_velocity_1e5_m_per_s": 3.32, "resistivity_times_mean_free_path_1e-16_ohm_m2": 49.1, "lowest_plasma_frequency_eV": 1.4, "highest_plasma_frequency_eV": 2.31, "resistivity_times_mean_free_path_along_best_axis_1e-16_ohm_m2": 36.3, "resistivity_times_mean_free_path_along_worst_axis_1e-16_ohm_m2": 81.1}, "structure": {"cell": {"a": 17.831, "b": 4.634, "c": 10.808, "beta": 125.04}, "sites": [["Ba", "2a", 0, 0, 0], ["Ba", "4i", 0.3036, 0, 0.2987], ["Mg", "2c", 0, 0, 0.5], ["Mg", "4i", 0.1652, 0, 0.4268], ["Mg", "4i", 0.3187, 0, 0.9809], ["Mg", "4i", 0.4934, 0, 0.7045], ["Ge", "4i", 0.1247, 0, 0.8431], ["Ge", "4i", 0.3443, 0, 0.7223]], "relaxed_in": "r²SCAN", "starting_structure": "a calculated one from the Alexandria database"}, "ground_state": {"method": "r²SCAN", "program": "dft", "energy_above_hull_meV_per_atom": 74, "magnetic_order": "none"}, "notes_on_the_results": {"notes": ["The plasma frequency is 2.31 eV along b, 1.90 at 17° from the normal to the ab plane and 1.40 at 17° from a, with a root mean square of 1.91. On their own k-mesh, these sums have 0.33 states per eV and atom at the Fermi level.", "The resistivity times λ is 36.3 × 10⁻¹⁶ Ω m² along b, 47.0 at 12° from the normal to the ab plane and 81.1 at 12° from a, with a harmonic mean of 49.1."]}, "run_times": {"this_property": ["r²SCAN single point with band energies, 3 runs (14 atoms, 135 k-points): from 27 s (bands at 69 k-points) to 34 s (bands at 320 k-points) on 16 vCPUs (Intel Xeon), summing to 89 s.", "BoltzTraP2, band interpolation and Boltzmann transport, 2 runs (14 atoms, 5 bands): 2 s (69 irreducible k-points) and 3 s (157 irreducible k-points) on 4 vCPUs (AMD EPYC).", "Together these used 24 vCPU-minutes."]}}